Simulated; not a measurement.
{"formula": "MgCuAu2", "space_group": "Fm-3m", "property": "relaxed structure and formation energy", "method": {"name": "r²SCAN", "program": "dft", "known_error": "On alloys and other crystals with few anions or none in our tests, it missed measured formation enthalpies by 0.05 eV per atom and volumes by 1.5% on average. Its competing phases and elements may have used any of our builds. Put on one zero, their energies agreed within 0.13 meV per atom in nine of ten, but about one magnetic run in fifty ended in another state."}, "notes": ["A learned potential took the relaxation's first steps, and DFT finished it. No distortion of lower symmetry was looked for, except any that an order of spins or orbitals brings, so the crystal may be unstable against one.", "The values with spin–orbit coupling rest on a further run, with no atom moved. All the others leave it out.", "The hull is built from a list of measured and predicted phases of these elements, in the same method. Most of those were relaxed by a learned potential and then loosely by DFT, which in a few left the potential's cell as it was.", "In our tests the cohesive energies of 22 transition metals missed by 0.4 eV per atom on average, and a compound carries its elements' errors in proportion.", "The states at the Fermi level are averaged over about 0.1 eV.", "The formation energy is relative to hcp Mg, fcc Cu and fcc Au.", "Our list of phases has no other structure of this formula, so none was compared."], "values": {"formation_energy_eV_per_atom": -0.335, "energy_above_hull_meV_per_atom": 23, "cohesive_energy_eV_per_atom": 3.45, "band_gap_eV": 0.0, "states_at_fermi_level_per_eV_per_atom": 0.27, "unenhanced_sommerfeld_coefficient_mJ_per_K2_per_mol_of_atoms": 0.64, "density_g_per_cm3": 12.65, "volume_Å3_per_atom": 15.81, "magnetic_order": "none", "formation_energy_with_spin_orbit_eV_per_atom": -0.34, "band_gap_with_spin_orbit_eV": 0.0, "states_at_fermi_level_with_spin_orbit_per_eV_per_atom": 0.28, "dimensions_of_bonding": 3, "is_polar": false, "nearest_neighbours_Å": {"Cu–Au": 2.74, "Mg–Au": 2.74}, "neighbours": {"Mg": "8 Au at 2.74 Å and 6 Cu at 3.16 Å", "Cu": "8 Au at 2.74 Å and 6 Mg at 3.16 Å", "Au": "4 Cu at 2.74 Å, 4 Mg at 2.74 Å and 6 Au at 3.16 Å"}, "lowest_mixture_of_other_formulas": [{"formula": "Mg2Au3", "space_group": "I4/mmm", "share_of_atoms": 0.417, "formation_energy_eV_per_atom": -0.533, "structure_is_from": "Alexandria"}, {"formula": "MgAu3", "space_group": "Cmcm", "share_of_atoms": 0.333, "formation_energy_eV_per_atom": -0.408, "structure_is_from": "the Materials Project"}, {"formula": "Cu", "share_of_atoms": 0.25}], "energy_above_that_mixture_meV_per_atom": 23}, "structure": {"cell": {"a": 6.325}, "sites": [["Mg", "4a", 0, 0, 0], ["Cu", "4b", 0.5, 0.5, 0.5], ["Au", "8c", 0.25, 0.25, 0.25]], "relaxed_in": "r²SCAN", "before_relaxation": {"source": "a calculated one from the Alexandria database", "space_group": "Fm-3m", "cell": {"a": 6.408}, "sites": [["Mg", "4a", 0, 0, 0], ["Cu", "4b", 0.5, 0.5, 0.5], ["Au", "8c", 0.25, 0.25, 0.25]]}}, "notes_on_the_results": {"notes": ["The relaxed crystal is itself among the listed phases, one built by analogy with a form of CuAu₂Zn.", "No lower state came from starting with parallel spins."]}, "run_times": {"relaxation_and_ground_state": ["The learned potential PET-MAD, first guess at the structure, which DFT may not use (4 atoms): 12 s on 4 vCPUs (AMD EPYC).", "r²SCAN single point, 4 runs (4 atoms): from 5 s (8×8×8 k-mesh, spin-polarised, light settings) to 6 s (5×5×5 k-mesh, spin-polarised) on 4 vCPUs (AMD EPYC), summing to 21 s.", "r²SCAN relaxation, 2 runs (4 atoms): 7 s (9×9×9 k-mesh, 5 steps) and 18 s (15×15×15 k-mesh, 4 steps) on 4 vCPUs (AMD EPYC).", "r²SCAN single point with band energies (4 atoms, 9×9×9 k-mesh, bands at 132 k-points): 7 s on 4 vCPUs (AMD EPYC).", "r²SCAN single point with density of states (4 atoms, 13×13×13 k-mesh): 11 s on 4 vCPUs (AMD EPYC).", "r²SCAN+SOC single point with density of states (4 atoms, 13×13×13 k-mesh): 11 s on 16 vCPUs (AMD EPYC).", "Together these used 8.0 vCPU-minutes."]}}